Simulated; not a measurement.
{"formula": "Ba6Bi3O2", "space_group": "I4/mmm", "property": "surface energy and work function", "of": {"face": "(1 0 3)", "termination": "Bi, with 2 Ba at 1.28 Å beneath it as cut"}, "method": {"name": "r²SCAN+rVV10 on a slab", "program": "dft", "known_error": "In our r²SCAN tests, work functions were 0.2 eV too low on average and up to 0.7 (37 faces of 16 crystals), and five elements' mean surface energies within 21% of measurement; compounds' are untested."}, "notes": ["The surface stress is rough: in our test on one face of a metal, it went from 0.8 to 1.9 N/m with the mesh and the thickness.", "The cut isn't flat, but goes round some atoms.", "The cut breaks 11.6 Ba–Bi (3.60 to 3.79 Å) and 2.3 Ba–O (2.71 Å) bonds per nm², for the two new faces together.", "The slab is bare and stoichiometric. A learned potential (PET-OMat) chose its cut and starting positions, from which r²SCAN+rVV10 relaxed it. A reconstruction may have been missed, and no other thickness was tried.", "The values leave out spin–orbit coupling."], "caution": "The crystal's structure or ground state is in some doubt; see the notes after the results.", "structure": {"cell": {"a": 5.301, "c": 28.404}, "sites": [["Ba", "4e", 0, 0, 0.3052], ["Ba", "8g", 0, 0.5, 0.0857], ["Bi", "2a", 0, 0, 0], ["Bi", "4e", 0, 0, 0.1753], ["O", "4e", 0, 0, 0.3944]], "relaxed_in": "r²SCAN+rVV10", "starting_structure": "a calculated one from the Alexandria database", "slab": {"atoms": 33, "thickness_A": 13.9, "surface_cell": {"a": 5.3, "b": 16.49, "gamma": 99.2}}}, "values": {"surface_energy_J_per_m2": 0.59, "work_function_eV": 3.47, "tensile_surface_stress_averaged_over_directions_N_per_m": 0.4, "outer_atoms_move_out_from_slab_middle_A": {"Bi": -0.19}}, "ground_state": {"method": "r²SCAN+rVV10", "program": "dft", "energy_above_hull_meV_per_atom": 64, "magnetic_order": "none"}, "notes_on_the_results": {"notes": ["The remaining notes are on the crystal's structure and ground state.", "Spin–orbit coupling takes the ground state's density of states at the Fermi level from 0.54 to 0.36 per eV per atom. So large a change may come from a sharp peak, and is then unreliable."]}, "run_times": {"this_property": ["The learned potential PET-OMat, first guess at the structure, which DFT may not use (11 atoms): 10 s on 4 vCPUs (AMD EPYC).", "The learned potential PET-OMat, screening and relaxations of candidate slabs, 3 runs (at most 112 atoms): from 60 s (1 face) to 3.8 min (13 faces) on 16 vCPUs, summing to 6.1 min.", "r²SCAN+rVV10 relaxation in a fixed cell, 3 runs (cell with vacuum): from 10 s (11 atoms, 49 k-points, 4 steps) to 72 s (33 atoms, 21 k-points, 5 steps) on 16 vCPUs (AMD EPYC), summing to 2.0 min.", "r²SCAN+rVV10 single point, 6 runs: from 10 s (11 atoms, 121 k-points, cell with vacuum) to 73 s (33 atoms, 44 k-points, cell with vacuum) on 16 vCPUs (AMD EPYC), summing to 4.1 min.", "Together these used 3.3 vCPU-hours.", "These runs were for 3 cuts of its faces together."]}}